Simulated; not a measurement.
{"formula": "WPd14Cu", "space_group": "P4/mmm", "property": "plasma frequency and Fermi velocity", "method": {"name": "r²SCAN", "program": "The DFT code and BoltzTraP2 26.3.1", "known_error": "In our tests on 28 metals, its plasma frequencies missed the measured ones by 13% in the median and were mostly too high, most of all in the magnets Fe and FeSn, at 1.7 and 2.6 times the measured."}, "notes": ["BoltzTraP2 interpolated the bands from 10500 irreducible k-points. The sums over the Fermi surface are at 300 K, without spin–orbit coupling. The plasma frequency is Drude's, unscreened. All electrons are taken to have one mean free path λ, which isn't calculated. Correlations that make electrons heavier are left out."], "structure": {"cell": {"a": 5.543, "c": 7.671}, "sites": [["W", "1a", 0, 0, 0], ["Pd", "1b", 0, 0, 0.5], ["Pd", "1d", 0.5, 0.5, 0.5], ["Pd", "2e", 0, 0.5, 0.5], ["Pd", "2f", 0, 0.5, 0], ["Pd", "8r", 0.2482, 0.2482, 0.2404], ["Cu", "1c", 0.5, 0.5, 0]], "relaxed_in": "r²SCAN", "starting_structure": "a calculated one from the Alexandria database"}, "values": {"plasma_frequency_eV": 3.77, "rms_fermi_velocity_1e5_m_per_s": 3.06, "resistivity_times_mean_free_path_1e-16_ohm_m2": 12.7, "lowest_plasma_frequency_eV": 3.22, "highest_plasma_frequency_eV": 4.02, "resistivity_times_mean_free_path_along_best_axis_1e-16_ohm_m2": 12.0, "resistivity_times_mean_free_path_along_worst_axis_1e-16_ohm_m2": 14.5}, "ground_state": {"method": "r²SCAN", "program": "dft", "energy_above_hull_meV_per_atom": 17, "magnetic_order": "none"}, "notes_on_the_results": {"notes": ["The plasma frequency is 4.02 eV in the ab plane and 3.22 along c, with a root mean square of 3.77. On their own k-mesh, these sums have 0.86 states per eV and atom at the Fermi level.", "The resistivity times λ is 12.0 × 10⁻¹⁶ Ω m² in the ab plane and 14.5 along c, with a harmonic mean of 12.7."]}, "run_times": {"this_property": ["r²SCAN single point with band energies, 42 runs (16 atoms, 245 k-points): from 22 s (bands at 525 k-points) to 2.4 min (bands at 320 k-points) on 16 vCPUs, summing to 38 min.", "BoltzTraP2, band interpolation and Boltzmann transport, 5 runs (16 atoms, 19 bands): from 3 s (40 irreducible k-points) to 23 s (1,404 irreducible k-points) on 4 vCPUs (AMD EPYC), summing to 43 s.", "BoltzTraP2, band interpolation and Boltzmann transport, 2 runs (16 atoms, 19 bands): 2.4 min (3,825 irreducible k-points) and 8.9 min (10,500 irreducible k-points) on 32 vCPUs.", "Together these used 16 vCPU-hours."]}}